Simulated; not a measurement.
{"formula": "C13H10BrN3O2", "space_group": "P-1", "property": "effective masses", "method": {"name": "r²SCAN+rVV10 without spin–orbit coupling or phonons, as the bare bands' conductivity masses, averaged over each edge's carriers at 300 K", "program": "The DFT code and BoltzTraP2 26.3.1"}, "notes": ["A carrier's mass is the harmonic mean over directions.", "The distance to the next band is the least at one k-point, among the states within 0.1 eV of the edge.", "Values are capped at 50 mₑ. A heavier mass is only rough, and the interpolation's noise can make it far too light.", "Coordinates of k are in the reciprocal axes of the conventional cell.", "The remaining notes are on the crystal's structure and ground state.", "In a crystal of molecules, the gap in r²SCAN+rVV10 was typically 35 to 45% narrower than by G₀W₀ in our tests."], "structure": {"cell": {"a": 7.358, "b": 7.834, "c": 11.07, "alpha": 72.72, "beta": 84.94, "gamma": 74.43}, "sites": [["C", "2i", -0.015, 0.1157, 0.3246], ["C", "2i", 0.0391, 0.0261, 0.7201], ["C", "2i", 0.0768, 0.7037, 0.748], ["C", "2i", 0.1225, 0.9933, 0.8341], ["C", "2i", 0.1595, 0.6649, 0.8656], ["C", "2i", 0.1831, 0.8095, 0.9101], ["C", "2i", 0.2177, 0.4816, 0.9465], ["C", "2i", 0.2653, 0.7661, 0.0319], ["C", "2i", 0.3166, 0.5901, 0.1068], ["C", "2i", 0.329, 0.2609, 0.1145], ["C", "2i", 0.4169, 0.3281, 0.6229], ["C", "2i", 0.4028, 0.1617, 0.2417], ["C", "2i", 0.4905, 0.1338, 0.6138], ["H", "2i", 0.0581, 0.5915, 0.7158], ["H", "2i", 0.0542, 0.0847, 0.4137], ["H", "2i", 0.1403, 0.1062, 0.8656], ["H", "2i", 0.2866, 0.8777, 0.0637], ["H", "2i", 0.3146, 0.3321, 0.7002], ["H", "2i", 0.3488, 0.4159, 0.5342], ["H", "2i", 0.3802, 0.0798, 0.5907], ["H", "2i", 0.3774, 0.5471, 0.1996], ["H", "2i", 0.3964, 0.8784, 0.4564], ["H", "2i", 0.469, 0.6169, 0.3612], ["O", "2i", 0.4291, 0.2384, 0.3171], ["O", "2i", 0.4345, 0.9802, 0.2627], ["N", "2i", 0.2114, 0.3225, 0.9288], ["N", "2i", 0.2813, 0.1867, 0.0334], ["N", "2i", 0.2908, 0.4496, 0.0636], ["Br", "2i", 0.0505, 0.7255, 0.3817]], "relaxed_in": "r²SCAN+rVV10", "starting_structure": "a measured one from the Crystallography Open Database"}, "values": {"electron_mass_mₑ": 7.0, "electron_masses_by_direction_mₑ": {"at 7° from the normal to the bc plane": 3.5, "at 8° from b": 7.7, "at 3° from the normal to the ab plane": "over 50"}, "electron_density_of_states_mass_mₑ": 7.3, "effective_density_of_conduction_states_at_300_K_per_cm3": 5e+20, "conduction_bottom_at": "near k = (0, 0.4, 0.22)", "distance_to_the_next_conduction_band_eV": 0.02, "hole_mass_mₑ": 8.2, "hole_masses_by_direction_mₑ": {"at 18° from b": 4.0, "at 3° from a": 12, "at 2° from the normal to the ab plane": 27}, "hole_density_of_states_mass_mₑ": 7.7, "effective_density_of_valence_states_at_300_K_per_cm3": 5.3e+20, "valence_top_at": "Γ", "distance_to_the_next_valence_band_eV": 0.0}, "ground_state": {"method": "r²SCAN+rVV10", "program": "dft", "energy_above_hull_meV_per_atom": 290, "magnetic_order": "none"}, "notes_on_the_results": {"notes": ["Electrons, whose edge lies at a point near k = (0, 0.4, 0.22): 3.52 mₑ at 7° from the normal to the bc plane, 7.68 at 8° from b and 74 at 3° from the normal to the ab plane, with a harmonic mean of 7.01. Their density-of-states mass, with all bands and valleys, is 7.33 mₑ. At the edge's own wavevector, the next band lies 0.19 eV higher. Among the states within 0.1 eV of the edge, that vertical distance falls to about 0.02 eV.", "The remaining notes are on the crystal's structure and ground state.", "Its volume ends 7% smaller than in the measured structure from which it began. The calculation leaves out thermal and zero-point expansion."], "on_the_method": {"known_error": "We have no test on crystals of molecules or on bands as narrow as its electrons' and holes', whose masses depend strongly on the functional, and whose real carriers often hop as small polarons."}}, "run_times": {"this_property": ["r²SCAN+rVV10 single point with band energies, 5 runs (58 atoms, 18 k-points): from 16 s (bands at 1 k-point) to 1.8 min (bands at 320 k-points) on 16 vCPUs, summing to 4.8 min.", "BoltzTraP2, band interpolation and Boltzmann transport (58 atoms, 7 bands, 325 irreducible k-points): 4 s on 4 vCPUs (AMD EPYC).", "Together these used 78 vCPU-minutes."]}}